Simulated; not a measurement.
{"formula": "Zn7Mo6O24", "space_group": "P-1", "property": "band gap", "method": {"name": "HSE06, without phonons or spin–orbit coupling", "program": "dft", "known_error": "In our one test on a magnet of a 4d or 5d metal HSE06's gap was about 2 eV wider than the measured one, and in 44 magnetic insulators of 3d metals it missed by 0.7 eV on average."}, "notes": ["Those differ slightly, which adds to the error of any difference between the runs, and can by itself fail a check.", "An atomic sphere holds only a third to three quarters of a 4d or 5d ion's spin.", "Coordinates of k are in the reciprocal axes of the conventional cell.", "The remaining notes are on the crystal's structure and ground state.", "The gap in r²SCAN+U may be too narrow, but a U on Mo or W can also open a gap in a crystal that is really a metal.", "r²SCAN+U can choose the wrong magnetic order, or give one to a crystal that really has none.", "A U can give moments to a compound with one d electron that really has none, as it does the metal SrVO₃, and VO₂, whose ions really pair."], "caution": "Some of these results are doubtful; see the notes after them.", "structure": {"cell": {"a": 6.99, "b": 8.171, "c": 9.907, "alpha": 103.95, "beta": 105.17, "gamma": 100.94}, "sites": [["Zn", "1a", 0, 0, 0], ["Zn", "2i", 0.0424, 0.6966, 0.5091], ["Zn", "2i", 0.2673, 0.7769, 0.2766], ["Zn", "2i", 0.3854, 0.4517, 0.1057], ["Mo", "2i", 0.0971, 0.5935, 0.8418], ["Mo", "2i", 0.227, 0.149, 0.7726], ["Mo", "2i", 0.4088, 0.226, 0.3849], ["O", "2i", 0.0182, 0.2213, 0.6783], ["O", "2i", 0.0599, 0.55, 0.6454], ["O", "2i", 0.1121, 0.8086, 0.9502], ["O", "2i", 0.1477, 0.536, 0.1484], ["O", "2i", 0.1767, 0.9269, 0.6841], ["O", "2i", 0.229, 0.1772, 0.9578], ["O", "2i", 0.2408, 0.2795, 0.4792], ["O", "2i", 0.2862, 0.0113, 0.2588], ["O", "2i", 0.3312, 0.5233, 0.9155], ["O", "2i", 0.3502, 0.7613, 0.4839], ["O", "2i", 0.4459, 0.3688, 0.2825], ["O", "2i", 0.4703, 0.253, 0.7673]], "relaxed_in": "r²SCAN+U (U = 2.7 eV on Mo)", "starting_structure": "a calculated one from the Materials Project"}, "values": {"band_gap_eV": 1.73, "gap_type": "indirect", "valence_top_at": "zone-boundary point k = (−0.5, 0.5, 0.5)", "conduction_bottom_at": "zone-boundary point k = (0, 0.5, 0)", "least_direct_gap_eV": 1.77, "least_direct_gap_at": "zone-boundary point k = (0, 0.5, 0)", "sizes_of_the_largest_moments_within_atomic_spheres_μB": {"Mo": 0.42}}, "ground_state": {"method": "r²SCAN+U", "program": "dft", "energy_above_hull_meV_per_atom": 65, "band_gap_eV": 1.33, "magnetic_order": "antiferromagnetic"}, "notes_on_the_results": {"notes": ["HSE06 can hold up moments and open a false gap in a compound of a 4d or 5d metal that is really a metal, as many ruthenates and molybdates are."]}, "run_times": {"this_property": ["HSE06 single point with band energies (37 atoms, 18 k-points, bands at 6 k-points, spin-polarised): 1.9 min on 32 vCPUs (AMD EPYC).", "PBEsol+U single point, 2 runs (37 atoms, 6 k-points, spin-polarised): 15 to 17 s each on 4 vCPUs (AMD EPYC).", "PBEsol+U search for the lowest filling of the orbitals (37 atoms, 6 k-points, spin-polarised, light settings): 1.7 min on 4 vCPUs (Intel Xeon 6975P-C).", "HSE06 single point with band energies (37 atoms, 18 k-points, bands at 6 k-points, spin-polarised): 8.9 min on 32 vCPUs (AMD EPYC).", "Together these used 5.9 vCPU-hours."]}}